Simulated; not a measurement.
{"material": "amorphous Ta₅₈Si₂₉Zr₁₃ oxide", "family": "optical oxide films and glasses", "design": {"base": "Ta", "second": "Si", "second_percent": 29, "third": "Zr", "third_percent": 13, "fourth": null, "fourth_percent": 0}, "nominal_atomic_percent": {"O": 69.6, "Si": 8.81, "Ta": 17.63, "Zr": 3.95}, "method": "One cell of this glass, which learned potentials quenched from the melt and DFT then relaxed. One cell's values scatter about the glass's. Springs kept the hot anions from pairing. So fast a quench leaves more disorder than a real glass has, and the composition may really crystallise or unmix. VASP then calculated the cells in r²SCAN+rVV10 at one k-point, without spin. A cell counts as relaxed if no force is over 0.15 eV/Å. A learned potential proposes how the ions follow a strain or a field, and directions in which it slides are pinned. That can leave one cell's modulus a fifth too high. The moduli are Voigt's averages, an upper bound. Neighbours are counted within 1.32 times the cation's usual distance to its three nearest anions, and their means are over the cations. The mean bond length averages each kind of bond's median. The formation energy is from the elements' crystals and molecules, whose runs had their own cutoff and k-meshes, with no correction. The electrons' responses are plain r²SCAN's. The spectrum is of independent electrons on a finer mesh, with the empty bands raised by HSE06's shift. Tauc's line is fitted where α is 30,000 to 200,000 per cm, and no gap is given where it ends well below the cells' lowest transitions. The index is at 633 nm, from ε∞ in a finite field, with that spectrum's dispersion.", "check_against_measurements": {"summary": "Against measurements on dense films and bulk glasses of oxides and oxynitrides, this method's mean error, and its root-mean-square error in a change, were: density 1% low and 5% (45 cases); Young's modulus 18% low and 21% (29 cases); index 1% high and 3% (34 cases); dielectric constant κ 3% low and 37% (76 cases); Tauc gap 13% low and 23% (31 cases, and 1 with no value). Over amorphous materials of all sorts, they were 1% high and 2% for 50 bond lengths, and 1% high and 13% for 53 coordination numbers. No formation energy or thermal conductivity was compared.", "properties": {"density": {"bar": "met", "least_change_taken_as_resolved": "12%"}, "Young's modulus": {"bar": "missed, with an error in a change of 21% (23% among films), against a bar of 11% and 64% for predicting no change", "least_change_taken_as_resolved": "26%"}, "refractive index": {"bar": "missed, with an error in a change of 4.1% among films, against a bar of 3.5% and 19% for predicting no change", "least_change_taken_as_resolved": "7%"}, "dielectric constant κ": {"bar": "missed, with an error in a change of 37% (45% among films), against a bar of 15% and 90% for predicting no change", "least_change_taken_as_resolved": "57%"}, "Tauc gap": {"bar": "missed, with an error in a change of 23%, against a bar of 9% and 39% for predicting no change", "least_change_taken_as_resolved": "26%"}, "mean bond length": {"bar": "missed, with an error in a change of 2.7% among films, against a bar of 2% and 22% for predicting no change", "least_change_taken_as_resolved": "4%"}, "mean coordination number": {"bar": "missed, with an error in a change of 13% (15% among films), against a bar of 10% and 69% for predicting no change", "least_change_taken_as_resolved": "17%"}}}, "atoms_in_the_cell": {"O": 71, "Si": 9, "Ta": 18, "Zr": 4}, "density_g_per_cm3": 6.009, "youngs_modulus_gpa": 84.06, "mean_coordination": 5.161, "mean_bond_length_angstrom": 1.894, "formation_energy_ev_per_atom": -3.064, "bulk_modulus_gpa": 60.692, "shear_modulus_gpa": 33.117, "failures": [], "structure_from_the_learned_potential": {"cubic_cell_side_angstrom": 11.303, "positions_angstrom": {"O": [[1.049, 0.808, 2.968], [0.92, 7.361, 4.043], [0.07, 0.958, 6.738], [4.857, 2.763, 1.505], [9.499, 2.461, 10.928], [8.606, 5.058, 8.262], [3.846, 4.21, 10.241], [4.481, 0.218, 2.0], [2.995, 2.761, 3.698], [1.838, 7.507, 9.254], [6.593, 2.626, 10.567], [10.871, 4.861, 9.527], [8.454, 9.445, 10.031], [1.805, 7.741, 6.439], [9.437, 7.036, 9.862], [10.666, 2.457, 2.097], [8.691, 4.877, 10.999], [0.371, 2.726, 4.838], [9.775, 6.441, 6.331], [5.35, 1.92, 6.791], [6.849, 11.16, 11.134], [10.428, 9.724, 5.676], [8.479, 8.512, 4.549], [10.828, 4.969, 1.144], [8.444, 4.313, 5.565], [3.158, 9.2, 4.187], [0.166, 3.574, 7.283], [7.386, 9.803, 2.104], [11.252, 9.784, 1.863], [8.259, 3.577, 2.509], [0.404, 0.673, 0.267], [6.247, 5.495, 10.768], [6.928, 1.079, 2.166], [11.022, 8.985, 10.7], [6.456, 8.581, 8.015], [6.8, 11.303, 8.615], [6.247, 4.774, 3.992], [8.002, 2.207, 8.151], [4.838, 5.587, 8.211], [9.534, 0.076, 3.499], [3.969, 0.466, 4.845], [6.469, 7.283, 2.187], [7.094, 6.275, 6.57], [9.845, 0.289, 9.048], [5.526, 2.344, 3.847], [3.712, 9.83, 6.934], [1.167, 2.758, 9.541], [4.031, 7.797, 8.46], [4.191, 4.154, 5.426], [3.435, 6.206, 3.564], [4.488, 7.461, 5.785], [1.101, 4.705, 3.192], [4.863, 8.968, 1.423], [3.243, 0.806, 10.969], [2.342, 2.245, 6.53], [7.683, 1.765, 5.202], [4.692, 9.982, 10.187], [2.182, 9.618, 0.438], [9.09, 0.255, 0.885], [9.949, 6.624, 3.247], [3.747, 6.844, 11.068], [8.742, 11.208, 6.741], [5.722, 9.231, 3.968], [4.941, 5.166, 1.493], [1.883, 2.976, 1.205], [0.932, 7.442, 1.203], [1.99, 5.033, 8.516], [6.393, 8.058, 10.724], [10.164, 8.917, 8.184], [1.13, 10.182, 8.111], [6.4, 10.738, 5.847]], "Si": [[0.711, 2.359, 6.366], [8.521, 5.503, 6.705], [7.58, 11.175, 1.276], [5.375, 1.512, 2.399], [9.366, 5.453, 9.641], [0.705, 4.088, 8.713], [0.688, 8.954, 0.675], [6.135, 8.828, 2.501], [9.799, 8.586, 9.709]], "Ta": [[10.73, 0.304, 2.076], [6.599, 9.601, 9.619], [5.364, 3.856, 11.218], [0.221, 6.188, 2.449], [9.463, 3.693, 0.994], [10.551, 10.74, 7.561], [3.869, 10.427, 0.468], [3.307, 6.126, 9.35], [5.531, 7.059, 7.268], [1.696, 1.845, 11.084], [2.312, 8.763, 7.909], [7.098, 1.096, 6.984], [1.153, 2.733, 3.112], [7.467, 3.419, 4.223], [4.623, 10.138, 5.315], [5.496, 6.855, 0.559], [3.951, 2.342, 5.581], [2.745, 7.513, 4.698]], "Zr": [[4.372, 4.409, 3.324], [8.488, 10.404, 4.899], [10.256, 7.792, 5.009], [8.199, 1.256, 9.943]]}}, "structure_relaxed_by_dft": {"cubic_cell_side_angstrom": 11.146, "positions_angstrom": {"O": [[0.983, 0.849, 3.009], [0.868, 7.279, 3.996], [0.114, 1.031, 6.599], [4.721, 2.71, 1.541], [9.482, 2.491, 10.638], [8.425, 5.026, 8.15], [3.613, 3.71, 10.218], [4.306, 0.171, 2.089], [2.941, 2.81, 3.702], [1.959, 7.331, 9.292], [6.632, 2.468, 10.566], [10.646, 4.973, 9.475], [8.322, 9.579, 9.909], [1.907, 7.482, 6.441], [9.133, 7.084, 9.786], [10.53, 2.504, 1.99], [8.322, 4.879, 10.829], [0.277, 2.866, 4.77], [9.717, 6.292, 6.212], [5.328, 2.073, 6.771], [6.257, 10.741, 0.084], [10.369, 9.691, 5.476], [8.251, 8.477, 4.621], [10.547, 5.006, 1.069], [8.451, 4.09, 5.498], [3.011, 9.108, 4.241], [0.01, 3.674, 7.222], [7.358, 9.614, 2.188], [11.104, 9.736, 1.718], [8.11, 3.435, 2.413], [0.621, 0.812, 0.261], [5.58, 5.436, 10.181], [6.755, 1.01, 2.263], [10.925, 8.947, 10.428], [6.447, 8.27, 7.871], [6.679, 11.145, 8.583], [6.253, 4.672, 3.98], [8.018, 2.153, 8.087], [4.643, 5.195, 7.857], [9.377, 0.157, 3.339], [3.785, 0.546, 4.981], [6.403, 7.1, 2.244], [7.033, 6.063, 6.313], [9.966, 0.272, 8.904], [5.402, 2.304, 3.898], [3.822, 9.591, 6.984], [1.009, 2.765, 9.425], [4.141, 7.442, 8.448], [4.137, 4.271, 5.294], [3.444, 6.198, 3.31], [4.446, 7.25, 5.643], [1.041, 4.751, 3.093], [4.843, 8.737, 1.378], [3.426, 0.841, 10.721], [2.263, 2.479, 6.519], [7.603, 1.591, 5.124], [4.521, 9.634, 9.823], [2.263, 9.573, 0.383], [8.776, 0.307, 0.741], [9.712, 6.712, 3.127], [3.584, 6.593, 0.025], [8.641, 11.03, 6.706], [5.555, 9.134, 3.935], [5.418, 4.962, 1.411], [1.944, 3.038, 1.228], [0.951, 7.409, 1.112], [1.969, 4.956, 8.508], [6.46, 7.839, 10.602], [9.933, 8.801, 7.983], [1.194, 9.934, 7.917], [6.272, 10.628, 5.823]], "Si": [[0.631, 2.502, 6.292], [8.468, 5.345, 6.561], [7.329, 10.968, 1.297], [5.203, 1.461, 2.464], [9.109, 5.5, 9.538], [0.594, 4.134, 8.658], [0.763, 8.922, 0.559], [6.078, 8.642, 2.533], [9.608, 8.601, 9.543]], "Ta": [[10.62, 0.414, 1.964], [6.417, 9.338, 9.405], [5.324, 3.669, 11.019], [0.152, 6.22, 2.344], [9.252, 3.667, 0.882], [10.555, 10.554, 7.317], [4.002, 10.327, 0.372], [3.431, 5.815, 9.355], [5.455, 6.709, 7.092], [1.918, 1.995, 10.866], [2.419, 8.508, 7.921], [6.998, 1.1, 6.979], [1.123, 2.798, 3.064], [7.41, 3.259, 4.153], [4.508, 10.038, 5.307], [5.398, 6.757, 0.575], [3.883, 2.456, 5.583], [2.702, 7.366, 4.619]], "Zr": [[4.392, 4.408, 3.24], [8.334, 10.407, 4.815], [10.04, 7.726, 4.919], [8.367, 1.025, 9.787]]}}, "run_times": ["melt and quench on the learned potential PET-MAD-S 1.6 (with VASP's single points, to correct its pressure), 6 runs (102 atoms): 6,006 to 14,005 s each on 4 vCPUs (AMD EPYC).", "r²SCAN+rVV10 relaxation in VASP, 6 runs (102 atoms): 381 to 3,544 s each on 16 vCPUs (AMD EPYC, Intel Xeon).", "r²SCAN response to a field in VASP, 4 runs (102 atoms): 2,069 to 3,937 s each on 16 vCPUs (AMD EPYC).", "r²SCAN+rVV10 force constants in VASP, 4 runs (102 atoms): 415 to 775 s each on 16 vCPUs (AMD EPYC).", "r²SCAN+rVV10 elastic constants in VASP, 5 runs (102 atoms): 509 to 1,485 s each on 16 vCPUs (AMD EPYC, Intel Xeon).", "HSE06 levels in VASP, 4 runs (102 atoms): 176 to 338 s each on 16 vCPUs (AMD EPYC, Intel Xeon).", "r²SCAN optical spectrum in VASP, 4 runs (102 atoms): 667 to 1,078 s each on 16 vCPUs (AMD EPYC).", "r²SCAN+rVV10 elastic constants in VASP, with no result: 889 s on 16 vCPUs (AMD EPYC).", "r²SCAN response to a field in VASP (again, by damped steps, as the Born charges had missed their sum rule) (102 atoms): 2,712 s on 16 vCPUs (AMD EPYC)."]}